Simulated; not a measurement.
{"conductor": "Ru (hcp)", "boundary": "(11-21)[1-100] symmetric tilt boundary", "disorientation_deg": 35, "guest": "Sc", "series": ["The resistance that guests add to the (11-21)[1-100] symmetric tilt boundary of Ru (hcp)", "The resistance that Sc adds to conductors' grain boundaries"], "method": "Landauer transmission at zero bias between two semi-infinite perfect crystals, from plane-wave PAW DFT in our DFT code, in r²SCAN, PBEsol and LAK (the meta-GGA of Lebeda, Aschebrock and Kümmel), all on one structure. The junction's potential comes from a slab of 77 atoms, with about 15 Å or more of each crystal, k-points that span 38 Å or more, a Gaussian smearing of 0.1 eV and no search for lower electronic states. Each crystal's potential comes from a bulk run of its own. The plane waves fade out smoothly around 450 eV in r²SCAN, 360 eV in PBEsol and 570 eV in LAK. The conductance per area, G, is averaged over the electrons' energies at 300 K, with the atoms at rest, and is summed over 756 inequivalent k-points in r²SCAN, which the program refined. With G₁ and G₂ the perfect crystals' ballistic conductances, the specific resistance is 1/G − (1/G₁ + 1/G₂)/2, a formula that takes the arriving electrons' directions to be randomised. 1 fΩ m² is 10⁻¹⁵ Ω m². Those sizes and methods are of the cell with 4.77 guests per nm². The clean boundary has the same cutoffs, in its own repeat.", "structure_found_by": "The clean boundary is flat, ordered and at 0 K. 2,897 trials on interatomic potentials, ranked by the learned potential PET-MAD, proposed its forms. r²SCAN relaxed the best in a periodic bicrystal, whose boundaries are about 13 Å apart, and this is the lowest that ended soundly, or the simplest that ties with it. It was then set between two perfect crystals at r²SCAN's lattice, which were held at the offset of that bicrystal's grains, and r²SCAN relaxed the 20 Å between them again, in a slab with about 7 Å or more of each. At 1.19 guests per nm², a learned potential proposed the guest's sites, r²SCAN relaxed 6 of them, and the lowest sound one was taken. Each denser cell starts from that site in a smaller repeat, with no new search, so it needn't be the lowest form at its coverage, and whether it would form wasn't calculated. Every cell was relaxed as a bicrystal with guests at one of its two boundaries, whose grains could part and slide, and then between perfect crystals as the clean one was. The guests are an ordered array, and not a random one. The dilute guest had no moment over 0.1 μB, so no cell has spin.", "tests": "On 15 ordered grain boundaries in 11 conductors, 25 Å of each crystal in the slab changed the resistance by at most 0.5%. Relaxing a region about 10 Å thicker around each of those boundaries changed its resistance by at most 2%. As a second code, SIESTA with TBtrans repeated 200 of our smaller ordered boundaries in PBEsol, on the same structures and by the same formula. Of those, 95 had a guest, and 183 were drawn at random. It gave no result on 2 more. Our DFT code's whole resistance differed from SIESTA's by a median 1.3%, and by at most 20%. In seven null tests, in which the guest was the host's own atom in a shaken supercell, the resistance came within 1.5% of the clean boundary's, and our margin for a real change is twice that. Without the refined run, what the guests add in the main method moved by a median 0.2% of the clean boundary's resistance, and by at most 3%, in 51 cells of 19 cases. A null test at copper's coherent twin was then 3.6% off, so without that run the margin is 7% at a boundary that reflects under a tenth.", "lab_check": "We found no usable measurement of what a known amount of an impurity adds to a boundary's resistance. On elemental metals' clean boundaries this method missed its lab check, as in earlier studies, since real polycrystals resisted up to several times as much.", "the_dilute_site": {"about": "In r²SCAN, PBEsol and RPBE, on r²SCAN's structures, scaled to each method's lattice, at a fixed length and at 0 K. A negative energy favours the boundary over the guest's lowest site in the bulk. In 20 tests, twice the area moved such an energy by about 0.04 eV on average (3 to 6% of the mean size), and by 0.2 eV at most. The lab check above isn't of these energies.", "sort": "in place of Ru", "distance_from_the_boundary's_plane_A": 1.26, "segregation_energy_eV": {"r²SCAN": -0.58, "PBEsol": -0.61, "RPBE": -0.54}}, "by_coverage": [{"guests_per_nm2": 1.19, "guests'_spacing_along_their_rows_and_between_those_A": [9.4, 9.0], "doubts": ["Some of these results are doubtful; see the notes after them."], "results": {"r²SCAN": {"specific_resistance_fOhm_m2": 0.499, "conductance_per_fOhm_m2": 0.8792, "perfect_crystal's_ballistic_conductance_per_fOhm_m2": 1.57, "percent_of_channels_reflected": 43.9, "program's_estimate_of_the_k_sum's_error_in_the_conductance_percent": 0.8}, "PBEsol": {"specific_resistance_fOhm_m2": 0.5, "conductance_per_fOhm_m2": 0.8762, "perfect_crystal's_ballistic_conductance_per_fOhm_m2": 1.56, "percent_of_channels_reflected": 43.8, "program's_estimate_of_the_k_sum's_error_in_the_conductance_percent": 0.8}, "LAK": {"specific_resistance_fOhm_m2": 0.502, "conductance_per_fOhm_m2": 0.8774, "perfect_crystal's_ballistic_conductance_per_fOhm_m2": 1.57, "percent_of_channels_reflected": 44.1, "program's_estimate_of_the_k_sum's_error_in_the_conductance_percent": 0.8}}, "clean_boundary's_specific_resistance_fOhm_m2": {"r²SCAN": 0.396, "PBEsol": 0.398, "LAK": 0.398}, "added_resistance_fOhm_m2": {"r²SCAN": 0.103, "PBEsol": 0.103, "LAK": 0.105}, "added_as_percent_of_the_clean": {"r²SCAN": 26, "PBEsol": 26, "LAK": 26}, "agreement": "All 3 methods with a value have it raise the resistance, by 26%.", "in_r²SCAN": {"guest's_neighbours_within_1.25_times_its_shortest_bonds_A": {"Ru": [2.58, 2.63, 2.63, 2.68, 2.72, 2.73, 2.77, 2.79, 2.81, 2.83, 2.95, 3.16, 3.18]}, "widening_over_the_clean_boundary_A": 0.03, "grains'_slide_from_the_start_A": 0.12, "largest_change_in_a_distance_under_3.5_A_from_the_start_A": 0.17, "guest's_Bader_charge_e": 1.49}, "notes_on_the_results": {"doubts": ["In r²SCAN and PBEsol and LAK this cell or the clean one lacks the second, refined self-consistent run, so their difference is less sure."]}}, {"guests_per_nm2": 2.39, "guests'_spacing_along_their_rows_and_between_those_A": [5.0, 8.3], "doubts": ["Some of these results are doubtful; see the notes after them."], "results": {"r²SCAN": {"specific_resistance_fOhm_m2": 0.575, "conductance_per_fOhm_m2": 0.8247, "perfect_crystal's_ballistic_conductance_per_fOhm_m2": 1.57, "percent_of_channels_reflected": 47.4, "program's_estimate_of_the_k_sum's_error_in_the_conductance_percent": 0.8}, "PBEsol": {"specific_resistance_fOhm_m2": 0.576, "conductance_per_fOhm_m2": 0.8217, "perfect_crystal's_ballistic_conductance_per_fOhm_m2": 1.56, "percent_of_channels_reflected": 47.3, "program's_estimate_of_the_k_sum's_error_in_the_conductance_percent": 0.8}, "LAK": {"specific_resistance_fOhm_m2": 0.578, "conductance_per_fOhm_m2": 0.8232, "perfect_crystal's_ballistic_conductance_per_fOhm_m2": 1.57, "percent_of_channels_reflected": 47.6, "program's_estimate_of_the_k_sum's_error_in_the_conductance_percent": 0.8}}, "clean_boundary's_specific_resistance_fOhm_m2": {"r²SCAN": 0.396, "PBEsol": 0.398, "LAK": 0.398}, "added_resistance_fOhm_m2": {"r²SCAN": 0.179, "PBEsol": 0.178, "LAK": 0.18}, "added_as_percent_of_the_clean": {"r²SCAN": 45, "PBEsol": 45, "LAK": 45}, "agreement": "All 3 methods with a value have it raise the resistance, by 45%.", "in_r²SCAN": {"guest's_neighbours_within_1.25_times_its_shortest_bonds_A": {"Ru": [2.52, 2.57, 2.62, 2.68, 2.7, 2.71, 2.75, 2.82, 2.83, 2.83, 2.99, 3.15, 3.18]}, "widening_over_the_clean_boundary_A": 0.05, "grains'_slide_from_the_start_A": 0.15, "largest_change_in_a_distance_under_3.5_A_from_the_start_A": 0.18, "guest's_Bader_charge_e": 1.48}, "notes_on_the_results": {"doubts": ["In r²SCAN and PBEsol and LAK this cell or the clean one lacks the second, refined self-consistent run, so their difference is less sure."]}}, {"guests_per_nm2": 4.77, "guests'_spacing_along_their_rows_and_between_those_A": [4.7, 4.5], "doubts": ["Some of these results are doubtful; see the notes after them."], "results": {"r²SCAN": {"specific_resistance_fOhm_m2": 0.679, "conductance_per_fOhm_m2": 0.76, "perfect_crystal's_ballistic_conductance_per_fOhm_m2": 1.57, "percent_of_channels_reflected": 51.6, "program's_estimate_of_the_k_sum's_error_in_the_conductance_percent": 0.7}, "PBEsol": {"specific_resistance_fOhm_m2": 0.676, "conductance_per_fOhm_m2": 0.7603, "perfect_crystal's_ballistic_conductance_per_fOhm_m2": 1.56, "percent_of_channels_reflected": 51.4, "program's_estimate_of_the_k_sum's_error_in_the_conductance_percent": 0.7}, "LAK": {"specific_resistance_fOhm_m2": 0.687, "conductance_per_fOhm_m2": 0.7558, "perfect_crystal's_ballistic_conductance_per_fOhm_m2": 1.57, "percent_of_channels_reflected": 52.0, "program's_estimate_of_the_k_sum's_error_in_the_conductance_percent": 0.7}}, "clean_boundary's_specific_resistance_fOhm_m2": {"r²SCAN": 0.396, "PBEsol": 0.398, "LAK": 0.398}, "added_resistance_fOhm_m2": {"r²SCAN": 0.283, "PBEsol": 0.278, "LAK": 0.29}, "added_as_percent_of_the_clean": {"r²SCAN": 72, "PBEsol": 70, "LAK": 73}, "agreement": "All 3 methods with a value have it raise the resistance, by 70% to 73%.", "in_r²SCAN": {"guest's_neighbours_within_1.25_times_its_shortest_bonds_A": {"Ru": [2.52, 2.54, 2.58, 2.68, 2.71, 2.73, 2.74, 2.74, 2.83, 2.83, 2.93]}, "widening_over_the_clean_boundary_A": 0.1, "grains'_slide_from_the_start_A": 0.22, "largest_change_in_a_distance_under_3.5_A_from_the_start_A": 0.15, "guest's_Bader_charge_e": 1.47}, "notes_on_the_results": {"doubts": ["In r²SCAN and PBEsol and LAK this cell or the clean one lacks the second, refined self-consistent run, so their difference is less sure."]}}], "the_boundary": {"about": "In r²SCAN, for the clean boundary in the periodic bicrystal. A bond joins atoms within 3.24 Å. An atom is disturbed if its neighbours lie, as a root mean square, over a tenth of the shortest bond from their places in either grain.", "lattice_constants_A": [2.704, 2.704, 4.262], "energy_J_m2": 0.995, "excess_volume_A3_per_A2": 0.05, "repeat's_area_A2": 20.9, "the_boundary's_plane_is": "no mirror or glide plane", "disturbed_atoms_per_nm2": 23.9, "net_bonds_missing_per_nm2": 0.0, "shortest_distances_A": {"bicrystal": {"Ru–Ru": 2.52}, "bulk": {"Ru–Ru": 2.64}}}, "structure_at_4.77_guests_per_nm2": {"guest's_place_among_the_atoms_between_counted_from_0": 13, "repeat_in_the_plane_A": [[4.6836, 0.0, 0.0], [-2.3418, 4.4716, 0.0]], "lower_crystal": {"fills_the_heights_below_A": 2.924, "vectors_A": [[4.6836, 0.0, 0.0], [-2.3418, 4.4716, 0.0], [-2.3418, 0.4088, 1.2888]], "atoms_A": [["Ru", 0.973, 2.122, 5.824], ["Ru", 2.534, 0.09, 6.469]]}, "atoms_between_A": [["Ru", 0.971, 1.306, 3.249], ["Ru", 0.192, 3.747, 3.894], ["Ru", 3.312, 1.715, 4.536], ["Ru", -2.151, 4.156, 5.178], ["Ru", 0.975, 2.126, 5.824], ["Ru", 2.534, 0.088, 6.469], ["Ru", 3.316, 2.532, 7.109], ["Ru", 0.186, 0.509, 7.751], ["Ru", 0.973, 2.933, 8.429], ["Ru", 2.53, 0.916, 9.021], ["Ru", -1.34, 3.384, 9.677], ["Ru", 0.172, 1.273, 10.328], ["Ru", 0.921, 3.749, 11.011], ["Sc", 2.443, 1.787, 11.71], ["Ru", -1.275, 4.209, 12.32], ["Ru", -0.141, 1.956, 13.086], ["Ru", 1.226, 4.027, 13.705], ["Ru", 2.069, 1.539, 14.416], ["Ru", -1.095, 3.578, 14.994], ["Ru", -0.281, 1.15, 15.645], ["Ru", 1.259, 3.183, 16.287], ["Ru", 2.043, 0.727, 16.935], ["Ru", -1.077, 2.762, 17.582], ["Ru", 4.386, 0.32, 18.233], ["Ru", 1.264, 2.348, 18.874], ["Ru", -0.295, 4.382, 19.515], ["Ru", 3.604, 1.945, 20.156], ["Ru", 2.044, 3.976, 20.799], ["Ru", 1.268, 1.536, 21.445], ["Ru", -0.296, 3.567, 22.093], ["Ru", 3.609, 1.123, 22.738]], "upper_crystal": {"fills_the_heights_above_A": 23.058, "vectors_A": [[-4.6836, 0.0, 0.0], [2.3418, -4.4716, 0.0], [2.3418, -0.4088, 1.2888]], "atoms_A": [["Ru", 3.607, -2.121, 18.87], ["Ru", 2.046, -0.09, 19.514]]}}, "run_times": ["r²SCAN relaxation between two leads, in our DFT code (53 atoms): 9 s on one H200.", "r²SCAN relaxation of a bicrystal and its third vector, in our DFT code, 2 runs (80 to 160 atoms): 98 to 388 s each on 32 vCPUs (AMD EPYC).", "r²SCAN relaxation of a bicrystal and its third vector, in our DFT code, 2 runs (80 to 160 atoms): 14 to 18 s each on one H200.", "r²SCAN relaxation between two leads, in our DFT code, 3 runs (53 to 212 atoms): 70 to 540 s each on 32 vCPUs (AMD EPYC, Intel Xeon).", "r²SCAN transmission in our DFT code, 2 runs (77 to 308 atoms): 71 to 562 s each on one H100.", "PBEsol transmission in our DFT code (308 atoms): 429 s on one H100.", "LAK transmission in our DFT code (308 atoms): 670 s on one H100.", "PBEsol transmission in our DFT code, 3 runs (77 to 154 atoms): 702 to 1,539 s each on 32 vCPUs (AMD EPYC, Intel Xeon).", "LAK transmission in our DFT code, 3 runs (77 to 154 atoms): 670 to 2,166 s each on 32 vCPUs (AMD EPYC).", "r²SCAN transmission in our DFT code, 2 runs (77 to 154 atoms): 1,540 to 1,707 s each on 32 vCPUs (AMD EPYC, Intel Xeon).", "r²SCAN relaxation of a bicrystal and its third vector, in our DFT code, 2 runs (40 atoms): 38 to 177 s each on 16 vCPUs (AMD EPYC, Intel Xeon 6975P-C)."]}